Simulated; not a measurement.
{"formula": "Ba", "space_group": "Im-3m", "property": "the elastic constants, and the bulk, shear and Young's moduli", "method": {"name": "small strains, starting from the crystal as relaxed in vdW-DF2", "program": "VASP 6.6.1", "run_in": "vdW-DF2", "as_run": ["VASP strained the relaxed crystal, in vdW-DF2."], "in_general": "The cell is strained slightly along each independent direction, its atoms are relaxed, and the elastic constants are read from the stresses, in the ground state's own method and magnetic order. The moduli are Hill's means for a dense polycrystal at 0 K. They say how a perfect crystal gives at first, and nothing of when it yields or breaks. Our DFT code, VASP or ABINIT gives the forces and stresses, and our own scripts fit the constants to them. Outside our DFT code they also relax the atoms, and they correct VASP's stress for its cutoff."}, "notes": ["VASP strained the relaxed crystal, in vdW-DF2."], "caution": "Some of these results are doubtful; see the notes after them.", "values": {"bulk_modulus_in_GPa": 10, "shear_modulus_in_GPa": 5, "Young's_modulus_in_GPa": 13}, "structure": {"cell": {"a": 5.046}, "sites": [["Ba", "2a", 0, 0, 0]], "relaxed_in": "vdW-DF2", "starting_structure": "a measured one from the Crystallography Open Database"}, "notes_on_the_results": {"notes": ["Elastic constants in GPa (atoms relaxed under strains of about 2%): C₁₁ = 12.0, C₁₂ = 8.3, C₄₄ = 9.9.", "A polycrystal, by Hill's mean: bulk modulus 9.5 GPa, shear modulus 5.2 GPa, Young's modulus 13.2 GPa, Poisson's ratio 0.27. The crystal is so anisotropic that the mean is only a rough guide, since Reuss's and Voigt's bounds put the shear modulus between 3.7 and 6.7 GPa."]}, "run_times": {"this_calculation": ["The learned potential PET-OMat, finite-difference Hessian to precondition DFT's relaxation, 2 runs (1 atom): 1 s each on 4 vCPUs (AMD EPYC).", "VASP, vdW-DF2 relaxation in a fixed cell for the elastic constants, 2 runs (1 atom, 19×19×19 k-mesh, 1 step): 72 to 82 s each on 16 vCPUs.", "Together these used 41 vCPU-minutes."]}}